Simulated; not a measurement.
{"series": "desorption of a radical, as the reaction changes (crystal: GaAs; face: (001)-β2(2×4); cover of the other sites: none; other atom's group: nothing; at a surface Ga atom at the trench's edge)", "what_changes": "the reaction", "about": "These values are gathered from the members' own records, and the series may have further members that aren't given here. A pair of members is compared in the methods that have both. The methods disagree on it if two put it in opposite orders, each by more than any stated margin, and it's otherwise too close to tell if one is within that margin. Signs are counted likewise. A percentage is null where the mean size is within the margin. Agreement between methods doesn't show that they're right.", "quantities": [{"quantity": "the desorption energy, in eV", "methods_and_checks": ["Plane-wave PAW DFT on slabs in the DFT code, with no zero-point terms. A learned potential proposed the structures, r²SCAN+rVV10 converged them, and any other method is a single point on those. Too few measurements were found to check this sort of step. Against the measured barrier to methyl's desorption from GaAs(001), whose face and coverage needn't be ours, r²SCAN+rVV10 was 0.37 eV too low (19% of its size). On the same structures the error was 0.26 eV (13%) in HSE06-D3(BJ), 0.36 eV (18%) in rev-vdW-DF2, 0.74 eV (38%) in RPBE. RPBE has no dispersion term, so can put a state that dispersion binds, as it does a large adsorbed molecule, far too high. The methods' agreement is therefore also counted without it."], "members": [{"member": "CH₃* → CH₃(g)", "r²SCAN+rVV10": 1.58, "HSE06-D3(BJ)": 1.69, "rev-vdW-DF2": 1.6, "RPBE": 1.21}, {"member": "Cl* → Cl(g)", "note": "Its own record lists a doubt. The program warned of one of its states in HSE06-D3(BJ).", "r²SCAN+rVV10": 2.89, "HSE06-D3(BJ)": 2.69, "rev-vdW-DF2": 2.84, "RPBE": 2.45}, {"member": "C₂H₅* → C₂H₅(g)", "r²SCAN+rVV10": 1.44, "HSE06-D3(BJ)": 1.56, "rev-vdW-DF2": 1.44, "RPBE": 0.91}, {"member": "H* → H(g)", "r²SCAN+rVV10": 1.84, "HSE06-D3(BJ)": 1.74, "rev-vdW-DF2": 1.81, "RPBE": 1.58}], "agreement": {"margin": 0.03, "all methods but RPBE": {"on_each_member's_sign": {"agree": 4, "disagree": 0}, "on_each_pair's_order": {"agree": 6, "disagree": 0}}, "all methods": {"on_each_member's_sign": {"agree": 4, "disagree": 0}, "on_each_pair's_order": {"agree": 6, "disagree": 0}}, "HSE06-D3(BJ) against r²SCAN+rVV10": {"on_each_member's_sign": {"agree": 4, "disagree": 0}, "on_each_pair's_order": {"agree": 6, "disagree": 0}, "mean_difference": -0.0175, "mean_absolute_difference_as_percent_of_the_mean_size": 6.8, "mean_absolute_difference_in_changes_between_members_as_percent_of_their_mean_size": 25.4}, "rev-vdW-DF2 against r²SCAN+rVV10": {"on_each_member's_sign": {"agree": 4, "disagree": 0}, "on_each_pair's_order": {"agree": 6, "disagree": 0}, "mean_difference": -0.015, "mean_absolute_difference_as_percent_of_the_mean_size": 1.3, "mean_absolute_difference_in_changes_between_members_as_percent_of_their_mean_size": 5.2}, "RPBE against r²SCAN+rVV10": {"on_each_member's_sign": {"agree": 4, "disagree": 0}, "on_each_pair's_order": {"agree": 6, "disagree": 0}, "mean_difference": -0.4, "mean_absolute_difference_as_percent_of_the_mean_size": 20.6, "mean_absolute_difference_in_changes_between_members_as_percent_of_their_mean_size": 19.1}}}]}